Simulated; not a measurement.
{"formula": "Mg3ZnV8O16", "space_group": "C2", "property": "altermagnetism and spin splitting", "method": {"name": "r²SCAN+U (U = 1 eV on V)", "program": "dft", "known_error": "Its classing of a given order agreed with a second analysis for all 137 antiferromagnets in our tests, so it is as sure as the calculated order and structure."}, "notes": ["The remaining notes are on the crystal's structure and ground state.", "In our tests on oxides, the gap in r²SCAN with a U missed measured ones by 0.5 eV on average, and was about as often too wide as too narrow.", "r²SCAN+U can choose the wrong magnetic order, or give one to a crystal that really has none.", "With a U, an order of the d orbitals can distort a crystal far more than it really does."], "values": {"is_altermagnet": false, "largest_spin_moment_within_a_sphere_μB": 1.5, "best_other_order_less_best_altermagnet_meV_per_magnetic_atom": -2.6}, "structure": {"cell": {"a": 8.468, "b": 8.34, "c": 8.468, "beta": 90}, "sites": [["Mg", "2a", 0, 0, 0], ["Mg", "4c", 0.2499, 0.2499, 0.749], ["Zn", "2b", 0, 0.4998, 0.5], ["V", "4c", 0.124, 0.1249, 0.3745], ["V", "4c", 0.1238, 0.3755, 0.1258], ["V", "4c", 0.1241, 0.625, 0.874], ["V", "4c", 0.1239, 0.8753, 0.6252], ["O", "4c", 0.1115, 0.8857, 0.3807], ["O", "4c", 0.1118, 0.3854, 0.8806], ["O", "4c", 0.1196, 0.1146, 0.611], ["O", "4c", 0.12, 0.615, 0.1111], ["O", "4c", 0.1307, 0.1357, 0.1385], ["O", "4c", 0.1308, 0.6353, 0.6381], ["O", "4c", 0.1389, 0.3649, 0.3702], ["O", "4c", 0.1388, 0.8648, 0.8693]], "relaxed_in": "r²SCAN+U (U = 1 eV on V)", "starting_structure": "a guess, made by putting other elements into another crystal's structure, and relaxing or resizing it with learned potentials"}, "ground_state": {"method": "r²SCAN+U", "program": "dft", "energy_above_hull_meV_per_atom": 0, "magnetic_order": "antiferromagnetic"}, "notes_on_the_results": {"notes": ["In the calculated order, spins are parallel out to 2.96 Å, and opposed in all of the V1–V4 pairs at 2.98 Å and in all of the V2–V3 pairs at 2.98 Å. An element's sites are numbered as they come in the structure. The real crystal's pattern can be another.", "It isn't an altermagnet, since a translation takes one spin's atoms to the other's, which makes the two spins' bands the same at every k-point. Of the orders that were searched, the best altermagnet lies 2.6 meV per V higher. That compares the best order of each sort on the structure and k-points of the search's rougher runs, and so leaves out what each gains by relaxing.", "The remaining notes are on the crystal's structure and ground state.", "The crystal's structure is within 0.1 Å of space group C222.", "The crystal's relaxation began in space group P-4m2 with 28 atoms in the primitive cell, and didn't keep that symmetry."]}}